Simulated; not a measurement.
{"formula": "BiIn3Te6", "space_group": "P2_1/m", "property": "a calculation that gave no result", "of": {"calculation": "the study of a defect in DD-RSH-CAM", "settings": {"put": "vacancy", "on": "Te"}}, "method": {"name": "the study of a defect in DD-RSH-CAM, for the crystal as relaxed in r²SCAN+rVV10", "program": "dft"}, "notes": ["The remaining notes are on the crystal's structure and ground state.", "Without spin–orbit coupling, the gap in r²SCAN+rVV10 of a compound of Pb, Bi or Po can be far wider than the real one, as it is in PbTe and Bi₂Te₃."], "structure": {"cell": {"a": 12.458, "b": 4.265, "c": 13.889, "beta": 116.92}, "sites": [["Bi", "2e", 0.2268, 0.25, 0.2398], ["In", "2e", 0.2086, 0.25, 0.9373], ["In", "2e", 0.4576, 0.25, 0.6641], ["In", "2e", 0.8454, 0.25, 0.3108], ["Te", "2e", 0.0066, 0.25, 0.7225], ["Te", "2e", 0.2067, 0.25, 0.5665], ["Te", "2e", 0.4352, 0.25, 0.1875], ["Te", "2e", 0.6366, 0.25, 0.5903], ["Te", "2e", 0.6503, 0.25, 0.1016], ["Te", "2e", 0.8723, 0.25, 0.961]], "relaxed_in": "r²SCAN+rVV10", "starting_structure": "a calculated one from the Alexandria database"}, "ground_state": {"method": "r²SCAN+rVV10", "program": "dft", "energy_above_hull_meV_per_atom": 69, "magnetic_order": "none"}, "notes_on_the_results": {"notes": ["In r²SCAN the crystal has almost no gap, so it has no permittivity from which to take a share of exact exchange.", "The remaining notes are on the crystal's structure and ground state.", "Spin–orbit coupling takes the ground state's density of states at the Fermi level from 0.00 to 0.02 per eV per atom."]}}